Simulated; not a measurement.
{"formula": "Ca2Fe2N3", "space_group": "C2/m", "property": "effective masses", "method": {"name": "r²SCAN without spin–orbit coupling or phonons, as the bare bands' conductivity masses, averaged over each edge's carriers at 300 K", "program": "The DFT code and BoltzTraP2 26.3.1", "known_error": "We have no test on magnets, whose masses depend strongly on the functional."}, "notes": ["A carrier's mass is the harmonic mean over directions.", "The distance to the next band is the least at one k-point, among the states within 0.1 eV of the edge.", "The masses are averaged over magnetic domains.", "The moments are held in their order, which a real crystal may have lost at 300 K. Another order, even of nearly the same energy, can halve or double a heavy mass.", "The remaining notes are on the crystal's structure and ground state.", "r²SCAN can choose the wrong magnetic order, or give one to a crystal that really has none.", "r²SCAN puts the magnetic metals Cr, Fe and Co too low in energy beside many of their compounds, so this crystal's energy above the hull may be too high."], "caution": "Some of these results are doubtful; see the notes after them.", "structure": {"cell": {"a": 10.505, "b": 3.36, "c": 5.47, "beta": 106.59}, "sites": [["Ca", "4i", 0.3887, 0, 0.6885], ["Fe", "4i", 0.1531, 0, 0.8897], ["N", "2a", 0, 0, 0], ["N", "4i", 0.2943, 0, 0.2396]], "relaxed_in": "r²SCAN", "starting_structure": "a calculated one, made by putting other elements into a structure from the Materials Project or the Crystallography Open Database and relaxing it with the learned potential PET-OMat"}, "values": {"electron_mass_mₑ": 1.9, "electron_masses_by_direction_mₑ": {"at 6° from c": 1.3, "along b": 1.7, "at 6° from the normal to the bc plane": 4.2}, "electron_density_of_states_mass_mₑ": 3.9, "effective_density_of_conduction_states_at_300_K_per_cm3": 1.9e+20, "distance_to_the_next_conduction_band_of_its_spin_eV": 0.05, "hole_mass_mₑ": 1.5, "hole_masses_by_direction_mₑ": {"along b": 1.0, "at 8° from [101]": 1.2, "at 22° from c": 4.3}, "hole_density_of_states_mass_mₑ": 1.6, "effective_density_of_valence_states_at_300_K_per_cm3": 5.3e+19, "distance_to_the_next_valence_band_of_its_spin_eV": 0.56}, "ground_state": {"method": "r²SCAN", "program": "dft", "energy_above_hull_meV_per_atom": 6, "magnetic_order": "antiferromagnetic"}, "notes_on_the_results": {"notes": ["The gap of these bands, 0.64 eV, is well under HSE06's, 1.40, but HSE06 can overstate the gaps of such compounds, so either may be the nearer.", "The magnetic cell is twice as large as the crystal's primitive cell. That folds the bands, so the next band can be the same one, brought from another wavevector.", "The remaining notes are on the crystal's structure and ground state.", "In its magnetic order, a distortion strains the crystal by up to 0.9% and shifts atoms by up to 0.03 Å, which is averaged out in the structure that is given.", "Without a U, the gap in r²SCAN of a compound with moments on an open d shell can be several times too narrow."]}, "run_times": {"this_property": ["r²SCAN single point with band energies, 6 runs (14 atoms, 288 k-points, spin-polarised): from 12 s (bands at 1 k-point) to 70 s (bands at 162 k-points) on 16 vCPUs, summing to 4.0 min.", "BoltzTraP2, band interpolation and Boltzmann transport (14 atoms, 8 bands, 679 irreducible k-points): 16 s on 4 vCPUs (AMD EPYC).", "Together these used 65 vCPU-minutes."]}}